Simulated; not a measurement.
{"property": "XPS core-level shifts at a defect", "host": "monoclinic HfO₂", "formula": "HfO2", "space_group": "P2_1/c", "defect": "S on a site of O next to a vacancy of O", "symbol": "S_O–v_O(0)", "charge": 0, "series": ["Core-level shifts of S in monoclinic HfO₂", "Core-level shifts of the host's atoms around a guest on a site of O next to a vacancy of O in monoclinic HfO₂"], "method": "Every value is calculated by DFT, and not measured, in the plane-wave PAW program VASP 6.6.1. The cell has 144 sites, on a lattice from r²SCAN in our DFT code, with one mean-value k-point, a cutoff of 410 eV and the PAW files Hf_sv_GW, O and S_GW. The start is the lowest state of this charge in an earlier search of many sites, shapes and spins, in r²SCAN and HSE06. Its relaxation is in the meta-GGA r²SCAN, as a closed shell. That state's bonds, charges and core levels are used to choose at most three atoms, within 5.5 Å of the defect. On that structure, r²SCAN, the screened hybrid HSE06 and the GGA PBEsol give each one's binding energy as the difference of two total energies (ΔSCF), without and with a whole core hole. Its electron leaves the cell, the valence electrons relax, and the atoms and the other core electrons are held. The hole has no spin, and there is no spin–orbit coupling. Such an energy holds a constant of the PAW file, so only its shift is given, from a reference in the same supercell. Our own code aligns each cell with the perfect one by its far atoms' core levels, and takes out the potential of a charged defect's images, as Kumagai and Oba's point charges (Phys. Rev. B 89, 195205) in the crystal's calculated static permittivity. Bader charges are from critic2, with the smooth valence density summed in the whole density's basins, so they can differ from all-electron ones. The warm-ups start from neutral atoms' density, which in a charged cell draws a harmless warning from VASP's mixer (BRMIX).", "definitions": "A positive shift is to a higher binding energy. It's that between two peaks of one sample, with one Fermi level, in the limit of few defects. A defect that moves the Fermi level also moves all the peaks together, which isn't counted. A charged defect's own potential is counted, with no screening by free carriers or by a nearby defect of the other sign. The initial-state part is from the Kohn–Sham core level in the ground state, and the screening part is the rest, which is negative where the electrons screen the hole better than at the reference. The final state is the one that an SCF with a closed shell reached, and there are no satellites, widths or intensities. Few atoms lie beside a dilute defect, so a shift doesn't show that its peak could be seen. A small v is a vacancy.", "lab_check": "This method missed its lab check, whose mark was a mean miss of 25%. On 36 shifts of a host's atom with one or two known bonds changed, r²SCAN's mean miss was 0.63 eV, or 56% of the measured shifts' mean size (59% in HSE06 and 52% in PBEsol). Of the 34 that were measured at 0.3 eV or more, it gave 33 the right sign and 1 almost no shift, but it gave the smaller shift of Si–H in silicon the wrong sign. All are lines of O, C, Si, Ge or As, so no metal's line was checked, and none was measured at a lone defect in a bulk crystal. They are of the same bond at a surface, at an interface or in a film, where its strain, screening and charge differ. Our shift was too large in 13 of the 14 where our defect was charged (mostly O–H), and too small in 15 of the 22 where it was neutral. On 6 shifts between two forms of a guest, mostly in heavily doped or implanted samples, r²SCAN's mean miss was 2.55 eV (89%), with every sign right. Most of that miss is from two shifts in SiO₂ between forms of opposite charge, which it made about 2.5 times too large.", "known_error": "In our tests in r²SCAN, a cell about twice as large moved 35 shifts at 16 charged defects by a mean 0.02 eV (1.5% of their mean size) and at most 0.08, and 12 shifts at 6 neutral ones by a mean 0.04 eV (6%) and at most 0.15, at a deep defect in silicon. A cutoff of 600 eV with harder PAW files for the light elements moved 20 shifts by a mean 0.01 eV (0.7%). Like atoms' core levels in the perfect cells differ by up to 0.04 eV, and mostly by under 0.01, so a shift of under 0.1 eV means little. Searching 61 defects again, with three times the random moves, found a lower state at 7 of their 183 stable charges (4%).", "notes": ["In our tests on a few gas molecules, the frozen core of this PAW file for S made S 2p shifts about 6% larger than all-electron ΔSCF's in PySCF.", "In our tests on a few gas molecules, this PAW file for Hf, with its frozen core, made Hf 4f shifts from the HfO₂ molecule's line about 0.3 eV (19%) larger than all-electron ΔSCF's in PySCF."], "lines": [{"line": "S 2p", "atom": "S1", "which": "the defect's own S", "neighbours_in_r²SCAN": "5 Hf at 2.36 to 3.21 Å and 7 O at 2.68 to 2.96 Å", "Bader_charge_in_r²SCAN_e": -1.18, "against": "the line of S_O(0) in the same crystal", "shift_eV": {"r²SCAN": 0.09, "HSE06": 0.08, "PBEsol": 0.1}, "agreement_between_methods": "The three methods agree that it's within 0.1 eV of zero. They span 0.02 eV.", "parts_in_r²SCAN_eV": {"initial_state": 0.19, "screening": -0.1}, "alignment_and_images_included_in_r²SCAN_eV": -0.04, "reference_sites_in_r²SCAN": [{"neighbours": "5 Hf at 2.37 to 3.18 Å and 8 O at 2.68 to 3.00 Å", "Bader_charge_e": -1.11}], "shift_in_r²SCAN_in_a_cell_of_288_sites_eV": 0.08}, {"line": "Hf 4f", "atom": "Hf4", "which": "the Hf whose bonds the defect changes most, or one of several such, which is on or near a site of its own, 2.2 Å from the nearest part of the defect", "neighbours_in_r²SCAN": "5 O at 2.03 to 2.32 Å and 1 S at 2.36 Å", "Bader_charge_in_r²SCAN_e": 2.29, "against": "the line of Hf in the perfect crystal", "shift_eV": {"r²SCAN": -1.05, "HSE06": -1.09, "PBEsol": -0.93}, "agreement_between_methods": "The three methods agree on the sign. They span 0.16 eV, or 16% of their mean size.", "parts_in_r²SCAN_eV": {"initial_state": -0.48, "screening": -0.57}, "alignment_and_images_included_in_r²SCAN_eV": 0.04, "reference_sites_in_r²SCAN": [{"neighbours": "7 O at 2.04 to 2.25 Å", "Bader_charge_e": 2.65}], "shift_in_r²SCAN_in_a_cell_of_288_sites_eV": -1.05}, {"line": "O 1s", "atom": "O17", "which": "of the O at and around the defect, the one with the largest initial-state shift, which is on or near a site of its own, 3.1 Å from the nearest part of the defect", "neighbours_in_r²SCAN": "4 Hf at 2.09 to 2.25 Å", "Bader_charge_in_r²SCAN_e": -1.35, "against": "the line of O on the same kind of site in the perfect crystal", "shift_eV": {"r²SCAN": 0.22, "HSE06": 0.23, "PBEsol": 0.22}, "shift_from_the_mean_line_of_all_its_sites_eV": {"r²SCAN": 0.47, "HSE06": 0.49, "PBEsol": 0.46}, "agreement_between_methods": "The three methods agree on the sign. They span 0.01 eV, or 4% of their mean size.", "parts_in_r²SCAN_eV": {"initial_state": 0.26, "screening": -0.04}, "alignment_and_images_included_in_r²SCAN_eV": 0.04, "reference_sites_in_r²SCAN": [{"is_this_atom's": true, "share": 0.5, "neighbours": "4 Hf at 2.14 to 2.25 Å", "Bader_charge_e": -1.35, "shift_from_the_mean_eV": 0.24}, {"share": 0.5, "neighbours": "3 Hf at 2.04 to 2.14 Å", "Bader_charge_e": -1.29, "shift_from_the_mean_eV": -0.24}], "shift_in_r²SCAN_in_a_cell_of_288_sites_eV": 0.21}], "structure_in_r²SCAN": {"shape": "One S lies 0.79 Å from a 3-fold site of O, with 4 Hf at 2.36 to 2.85 Å and 7 O at 2.68 to 2.96 Å. A 3-fold site of O is empty, 2.30 Å from the S. The empty site of O is of kind 2 of 2, which has 3 Hf at 2.04 to 2.14 Å in the perfect crystal. The site of O that holds S is of kind 2 of 2, which has 3 Hf at 2.04 to 2.14 Å in the perfect crystal.", "largest_force_eV_per_Å": 0.03, "triplet_above_the_closed_shell_at_this_structure_and_k_point_eV": 1.22, "nearest_and_most_shifted_atoms": {"columns": "atom, x, y and z (Å from the defect's middle), Bader charge (e), and initial-state shift (eV; Hf 4f, O 1s and S 2p) from its own site in the perfect crystal, or for one of the defect's own atoms from its reference", "rows": ["S1 -0.090 0.607 0.971 -1.18 +0.19", "Hf2 1.189 0.816 -1.566 +2.14 -0.04", "Hf3 -1.571 -1.669 -1.243 +2.30 +0.10", "Hf4 1.004 -1.478 0.860 +2.29 -0.48", "Hf5 -2.295 1.448 1.342 +2.55 -0.08", "O6 -0.826 -2.330 0.624 -1.31 +0.22", "O7 2.480 -0.201 -0.070 -1.37 +0.02", "Hf8 0.410 0.961 3.545 +2.59 +0.17", "O9 -1.088 3.089 0.752 -1.29 -0.16", "O10 0.490 0.226 -3.495 -1.31 +0.04", "O11 1.962 -0.256 2.579 -1.36 -0.01", "O12 -0.508 1.927 -1.862 -1.30 +0.08", "O13 -0.433 -3.186 -1.960 -1.30 +0.06", "O14 1.508 2.526 2.383 -1.35 -0.01", "O15 -2.270 -0.215 -2.634 -1.36 +0.02", "O16 -1.369 1.960 3.236 -1.30 +0.08", "O17 1.996 -2.903 -0.300 -1.35 +0.26", "Hf18 0.791 3.942 0.945 +2.65 +0.14", "O19 -3.289 2.415 -0.270 -1.34 +0.18", "O20 1.537 -2.814 2.350 -1.34 +0.13"]}, "references": {"S_O(0)": "One S lies 0.70 Å from a 3-fold site of O, with 4 Hf at 2.37 to 3.05 Å and 8 O at 2.68 to 3.00 Å. The site of O that holds S is of kind 2 of 2, which has 3 Hf at 2.04 to 2.14 Å in the perfect crystal."}, "primitive_cell_Å": ["5.1136 0.0000 -0.0068", "0.0000 5.1816 0.0000", "-0.8647 0.0000 5.2237"], "supercell_matrix": [[-1, 2, -1], [1, 2, 1], [2, -1, -1]], "nearest_image_Å": 12.4}, "run_times": ["r²SCAN relaxation in VASP, with core levels and a triplet's single point, 2 runs (143 to 144 atoms): 564 to 800 s each on 16 vCPUs (AMD EPYC).", "r²SCAN relaxation of the perfect cell in VASP, with core levels and Bader charges (144 atoms): 341 s on 16 vCPUs (AMD EPYC).", "r²SCAN single point in VASP, and its Bader charges in critic2, 3 runs (143 to 144 atoms): 274 to 348 s each on 16 vCPUs (AMD EPYC).", "r²SCAN single points without a core hole and with each, in VASP, from a semilocal warm-up, 4 runs (143 to 144 atoms): 305 to 1,455 s each on 16 vCPUs (AMD EPYC, Intel Xeon).", "HSE06 single point without a core hole, in VASP, from a semilocal warm-up, 3 runs (143 to 144 atoms): 1,096 to 1,598 s each on 16 vCPUs (Intel Xeon).", "HSE06 single point with a core hole, in VASP, from a semilocal warm-up, 7 runs (143 to 144 atoms): 1,254 to 2,127 s each on 16 vCPUs (AMD EPYC, Intel Xeon).", "PBEsol single points without a core hole and with each, in VASP, from a semilocal warm-up, 4 runs (143 to 144 atoms): 185 to 549 s each on 16 vCPUs (AMD EPYC).", "PBEsol single point without a core hole, in VASP, from a semilocal warm-up (144 atoms): 222 s on 16 vCPUs (AMD EPYC).", "r²SCAN relaxation in VASP, with core levels and a triplet's single point, 2 runs (287 to 288 atoms): 2,315 to 2,624 s each on 32 vCPUs (AMD EPYC).", "r²SCAN relaxation of the perfect cell in VASP, with core levels (288 atoms): 740 s on 32 vCPUs (AMD EPYC).", "r²SCAN single points without a core hole and with each, in VASP, from a semilocal warm-up, 4 runs (287 to 288 atoms): 765 to 2,172 s each on 32 vCPUs (AMD EPYC, Intel Xeon)."]}